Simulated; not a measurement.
{"formula": "Li3PS4", "space_group": "Pmn2_1", "property": "Seebeck coefficient against doping and temperature", "of": {"carriers": "holes"}, "method": {"name": "Boltzmann equation at a constant relaxation time, on HSE06's bands with spin–orbit coupling, as our own script fitted them to its levels and r²SCAN's", "program": "The DFT code and BoltzTraP2 26.3.1", "known_error": "In our only tests with gaps over 1 eV in r²SCAN, on three oxides and TiCoSb, whose gaps reach 2.2 eV, it fell short of all 14 measured coefficients, typically by a third."}, "notes": ["BoltzTraP2 interpolated the bands from 277 k-points that symmetry leaves distinct, and misses further points near the edges by about 2 meV.", "Each mass is that of one parabolic band with as many holes and the same conductivity or Seebeck coefficient.", "The values without an axis are for grains of all orientations side by side.", "While one sign of carrier conducts, the coefficient depends on how the relaxation time changes with energy, and not on its length. The second set of values has scattering in proportion to the density of states, which in doped crystals missed measurements by more, nearly always falling short, and sometimes had the wrong sign.", "Doping only moves the Fermi level in the static crystal's bands, which is crude at 10²¹ per cm³. Phonon drag and polarons are left out, and whether the crystal can be so doped or so heated isn't calculated.", "The remaining notes are on the crystal's structure and ground state.", "The gap in r²SCAN is typically 20 to 30% too narrow, by our tests."], "caution": "Some of these results are doubtful; see the notes after them.", "structure": {"cell": {"a": 7.732, "b": 6.578, "c": 6.188}, "sites": [["Li", "2a", 0, 0.1467, 0], ["Li", "4b", 0.2435, 0.3162, 0.4904], ["P", "2a", 0, 0.8181, 0.4898], ["S", "2a", 0, 0.1117, 0.6001], ["S", "2a", 0, 0.8096, 0.1583], ["S", "4b", 0.2177, 0.6727, 0.5993]], "relaxed_in": "r²SCAN", "starting_structure": "a calculated one from the Materials Cloud three-dimensional crystals database, as copied in the data set Massive Atomic Diversity"}, "values": {"net_doping_per_cm3": [1e+18, 1e+19, 1e+20, 1e+21], "seebeck_coefficient_microvolt_per_K": {"300 K": [571, 375, 201, 94], "600 K": [720, 522, 329, 161], "900 K": [791, 592, 396, 209]}, "seebeck_coefficient_with_scattering_by_density_of_states_microvolt_per_K": {"300 K": [482, 286, 103, -15], "600 K": [604, 406, 212, 45], "900 K": [683, 484, 288, 105]}, "seebeck_coefficient_by_axis_microvolt_per_K": {"a": {"300 K": [575, 379, 205, 93], "600 K": [712, 514, 320, 146], "900 K": [774, 576, 378, 189]}, "b": {"300 K": [558, 362, 184, 67], "600 K": [696, 498, 305, 141], "900 K": [773, 575, 379, 196]}, "c": {"300 K": [584, 389, 218, 123], "600 K": [756, 558, 365, 197], "900 K": [825, 626, 429, 241]}}, "conductivity_over_relaxation_time_1e18_per_ohm_m_s": {"300 K": [0.016, 0.16, 1.5, 9.6], "600 K": [0.0092, 0.091, 0.88, 6.8], "900 K": [0.0059, 0.059, 0.58, 5.0]}, "conductivity_over_relaxation_time_by_axis_1e18_per_ohm_m_s": {"a": {"300 K": [0.021, 0.21, 1.9, 13], "600 K": [0.012, 0.12, 1.1, 8.4], "900 K": [0.007, 0.07, 0.69, 5.8]}, "b": {"300 K": [0.017, 0.17, 1.5, 7.8], "600 K": [0.0082, 0.081, 0.77, 5.3], "900 K": [0.0048, 0.048, 0.47, 3.8]}, "c": {"300 K": [0.011, 0.11, 1.1, 8.0], "600 K": [0.0077, 0.077, 0.76, 6.6], "900 K": [0.0059, 0.059, 0.59, 5.4]}}, "fermi_level_below_the_valence_band_top_eV": {"300 K": [-0.1, -0.04, 0.03, 0.12], "600 K": [-0.3, -0.18, -0.06, 0.08], "900 K": [-0.53, -0.35, -0.17, 0.02]}, "conductivity_mass_in_electron_masses": {"300 K": [1.7, 1.7, 1.9, 2.9], "600 K": [3.1, 3.1, 3.2, 4.2], "900 K": [4.8, 4.8, 4.9, 5.6]}, "seebeck_mass_in_electron_masses": {"300 K": [1.8, 1.8, 2.1, 3.4], "600 K": [2.9, 2.9, 3.0, 3.4], "900 K": [3.3, 3.3, 3.4, 3.5]}, "highest_power_factor_over_relaxation_time_1e10_W_per_m_K2_s": {"300 K": 8.9, "600 K": 18, "900 K": 22}, "doping_at_that_power_factor_per_cm3": {"300 K": 6e+20, "600 K": 1e+21, "900 K": 1e+21}, "seebeck_coefficient_at_that_power_factor_microvolt_per_K": {"300 K": 114, "600 K": 164, "900 K": 209}, "gap_of_these_bands_eV": 3.93}, "ground_state": {"method": "r²SCAN", "program": "dft", "energy_above_hull_meV_per_atom": 0, "magnetic_order": "none"}, "notes_on_the_results": {"notes": ["The bands are r²SCAN's, corrected by a fit to HSE06's own levels at 38 k-points. Near the edges the fit misses a point that is left out of it by about 2 meV, on average.", "The bands have a gap of 3.93 eV, against a gap of 3.17 eV in r²SCAN with spin–orbit coupling.", "Within 0.3 eV of their top, the valence bands have maxima at the zone-boundary point k = (0, 0.5, 0) (one valley), at a point near k = (0, 0, 0.32) (2 valleys, 0.09 eV lower), at the zone-boundary point k = (0.5, 0, 0.5) (one valley, 0.18 eV lower), at a point near k = (0.5, 0.5, 0.3) (2 valleys, 0.20 eV lower) and further off at other points. Here k is in the reciprocal axes of the conventional cell. Valleys with a barrier of under 15 meV between them count as one.", "The highest power factor is sought among the dopings of 10¹⁷ to 10²¹ per cm³ that give the coefficient the carriers' own sign, and leave the Fermi level within 0.5 eV of the gap. At 900 K it is still rising at one of those limits."]}, "run_times": {"this_property": ["r²SCAN+SOC single point with band energies, 6 runs (16 atoms, 36 k-points): from 7 s (bands at 4 k-points) to 82 s (bands at 138 k-points) on 16 vCPUs (Intel Xeon), summing to 3.0 min.", "Gaussian-process model of a hybrid's correction to the bands, 3 runs: 2 to 3 s each on 4 vCPUs, summing to 8 s.", "HSE06+SOC single point with band energies, 2 runs (16 atoms, 3×3×3 k-mesh, light settings): 3.1 min (bands at 12 k-points) and 5.2 min (bands at 18 k-points) on 16 vCPUs (Intel Xeon).", "BoltzTraP2, band interpolation and Boltzmann transport (16 atoms, 26 bands, 277 irreducible k-points): 12 s on 4 vCPUs (Intel Xeon).", "BoltzTraP2, band interpolation and search for valleys (16 atoms, 26 bands, 277 irreducible k-points): 9 s on 4 vCPUs (Intel Xeon).", "Together these used 3.0 vCPU-hours."]}}